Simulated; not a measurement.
{"conductor": "Ti (hcp)", "boundary": "(11-23)[1-100] symmetric tilt boundary", "disorientation_deg": 87, "series": ["The resistance of grain boundaries in Ti (hcp): symmetric tilt about [1-100]", "The resistance of grain boundaries in Ti (hcp): twins by 180° about the boundary's normal", "The resistance of the (11-23)[1-100] symmetric tilt boundary in hcp conductors"], "method": "Landauer transmission at zero bias between two semi-infinite perfect crystals, from plane-wave PAW DFT in our DFT code, in r²SCAN, PBEsol and LDA, all on one structure. The junction's potential comes from a slab of 103 atoms, with about 15 Å or more of each crystal, k-points that span 38 Å or more, a Gaussian smearing of 0.1 eV and no search for lower electronic states. Each crystal's potential comes from a bulk run of its own. The plane waves fade out smoothly around 360 eV in r²SCAN, 330 eV in PBEsol and 360 eV in LDA. The conductance per area, G, is averaged over the electrons' energies at 300 K, with the atoms at rest, and is summed over 710 inequivalent k-points in r²SCAN, which the program refined. With G₁ and G₂ the perfect crystals' ballistic conductances, the specific resistance is 1/G − (1/G₁ + 1/G₂)/2, a formula that takes the arriving electrons' directions to be randomised. G is both spins' sum, as if they mixed freely in the crystals. 1 fΩ m² is 10⁻¹⁵ Ω m². In r²SCAN, PBEsol and LDA we left out the program's second self-consistent run, at 300 K and on refined k-points.", "structure_found_by": "The clean boundary is flat, ordered and at 0 K. 3,322 trials on interatomic potentials, ranked by the learned potential PET-MAD, proposed its forms. r²SCAN relaxed the best in a periodic bicrystal, whose boundaries are about 14 Å apart, and this is the lowest that ended soundly, or the simplest that ties with it. It was then set between two perfect crystals at r²SCAN's lattice, which were held at the offset of that bicrystal's grains, and r²SCAN relaxed the 25 Å between them again, in a slab with about 7 Å or more of each.", "tests": "On 15 ordered grain boundaries in 11 conductors, 25 Å of each crystal in the slab changed the resistance by at most 0.5%. Relaxing a region about 10 Å thicker around each of those boundaries changed its resistance by at most 2%. As a second code, SIESTA with TBtrans repeated 200 of our smaller ordered boundaries in PBEsol, on the same structures and by the same formula. Of those, 95 had a guest, and 183 were drawn at random. It gave no result on 2 more. Our DFT code's whole resistance differed from SIESTA's by a median 1.3%, and by at most 20%.", "lab_check": "This method missed its lab check. As a share of what measured polycrystals show for each boundary crossed, which is itself uncertain by up to twofold, the median resistance of clean coincidence boundaries was about 90% in Al, 20% in Cu and 20% in Ni. Against less certain measurements it was about 50% in Au and 80% in Mo. Aluminium's coherent twin resisted 9 times as much as in its one measurement, in each of two programs. Earlier studies by this method missed too, as real boundaries in bulk metals resisted more than the calculated ones.", "doubts": ["Some of these results are doubtful; see the notes after them."], "results": {"r²SCAN": {"specific_resistance_fOhm_m2": 4.8, "conductance_per_fOhm_m2": 0.1573, "perfect_crystal's_ballistic_conductance_per_fOhm_m2": 0.642, "percent_of_channels_reflected": 75.5, "specific_resistance_by_spin_fOhm_m2": {"up": 9.01, "down": 10.3}, "largest_moment_inside_each_crystal_muB": [0.22, 0.22], "program's_estimate_of_the_k_sum's_error_in_the_conductance_percent": 0.9}, "PBEsol": {"specific_resistance_fOhm_m2": 4.47, "conductance_per_fOhm_m2": 0.1672, "perfect_crystal's_ballistic_conductance_per_fOhm_m2": 0.664, "percent_of_channels_reflected": 74.8, "specific_resistance_by_spin_fOhm_m2": {"up": 8.96, "down": 8.95}, "program's_estimate_of_the_k_sum's_error_in_the_conductance_percent": 0.8}, "LDA": {"specific_resistance_fOhm_m2": 4.15, "conductance_per_fOhm_m2": 0.1773, "perfect_crystal's_ballistic_conductance_per_fOhm_m2": 0.669, "percent_of_channels_reflected": 73.5, "specific_resistance_by_spin_fOhm_m2": {"up": 8.29, "down": 8.29}, "program's_estimate_of_the_k_sum's_error_in_the_conductance_percent": 0.8}}, "range_across_methods_as_percent_of_their_mean": 14.6, "resistivity_that_one_such_boundary_across_a_line_every_10_nm_would_add_uOhm_cm": {"r²SCAN": 48.0, "PBEsol": 44.7, "LDA": 41.5}, "copper_calculated_likewise": {"boundary": "Σ5 (210)[001] symmetric tilt boundary", "specific_resistance_fOhm_m2": {"r²SCAN": 0.142, "PBEsol": 0.14, "LAK": 0.146}, "this_boundary's_over_that": {"r²SCAN": 34, "PBEsol": 32}}, "the_boundary": {"about": "In r²SCAN, for the clean boundary in the periodic bicrystal. A bond joins atoms within 3.52 Å. An atom is disturbed if its neighbours lie, as a root mean square, over a tenth of the shortest bond from their places in either grain. The grains are distorted even in their middles, so the bicrystal's two boundaries interact. ", "lattice_constants_A": [2.936, 2.936, 4.638], "energy_J_m2": 0.694, "excess_volume_A3_per_A2": 0.2, "repeat's_area_A2": 32.5, "the_boundary's_plane_is": "a mirror", "disturbed_atoms_per_nm2": 46.1, "net_bonds_missing_per_nm2": 15.4, "shortest_distances_A": {"bicrystal": {"Ti–Ti": 2.64}, "bulk": {"Ti–Ti": 2.87}}}, "its_electrons": {"method": "r²SCAN", "percent_reflected_at_0.15_eV_below_the_Fermi_level_at_it_and_0.15_eV_above": [72, 76, 76], "least_and_most_moment_muB": {"Ti": [-0.37, 0.78]}}, "structure": {"repeat_in_the_plane_A": [[5.0848, 0.0, 0.0], [2.5424, 6.3957, 0.0]], "lower_crystal": {"fills_the_heights_below_A": 0.899, "vectors_A": [[5.0848, 0.0, 0.0], [2.5424, 6.3957, 0.0], [2.5424, 1.0106, 1.0645]], "atoms_A": [["Ti", 2.966, 1.346, 6.488], ["Ti", 4.661, -0.336, 8.085]]}, "atoms_between_A": [["Ti", 2.965, 2.683, 1.157], ["Ti", 2.117, -0.009, 1.697], ["Ti", 5.501, 3.697, 2.24], ["Ti", 4.657, 1.007, 2.76], ["Ti", 2.975, 4.71, 3.297], ["Ti", 2.131, 2.018, 3.805], ["Ti", 5.509, 5.711, 4.36], ["Ti", 4.674, 3.031, 4.931], ["Ti", 0.429, 0.346, 5.415], ["Ti", 2.093, 4.042, 5.948], ["Ti", 2.934, 1.358, 6.464], ["Ti", 4.674, 5.04, 6.995], ["Ti", 5.515, 2.334, 7.687], ["Ti", 7.224, 6.085, 8.051], ["Ti", 3.015, 3.357, 8.551], ["Ti", 2.215, 0.678, 9.163], ["Ti", 5.472, 4.413, 9.594], ["Ti", 4.558, 1.685, 10.565], ["Ti", 2.847, 5.39, 10.757], ["Ti", 1.997, 2.693, 11.028], ["Ti", 2.548, 0.205, 12.062], ["Ti", 4.911, 3.953, 12.178], ["Ti", 5.486, 1.5, 13.508], ["Ti", 2.24, 5.254, 13.508], ["Ti", 2.953, 2.543, 13.508], ["Ti", 4.911, 3.953, 14.838], ["Ti", 2.548, 0.205, 14.954], ["Ti", 1.997, 2.693, 15.989], ["Ti", 2.847, 5.39, 16.259], ["Ti", 4.558, 1.685, 16.451], ["Ti", 5.472, 4.413, 17.423], ["Ti", 2.215, 0.678, 17.854], ["Ti", 3.015, 3.357, 18.466], ["Ti", 7.224, 6.085, 18.965], ["Ti", 5.515, 2.334, 19.33], ["Ti", 4.674, 5.04, 20.021], ["Ti", 2.934, 1.358, 20.552], ["Ti", 2.093, 4.042, 21.068], ["Ti", 0.429, 0.346, 21.601], ["Ti", 4.674, 3.031, 22.085], ["Ti", 5.509, 5.711, 22.657], ["Ti", 2.131, 2.018, 23.212], ["Ti", 2.975, 4.71, 23.719], ["Ti", 4.657, 1.007, 24.256], ["Ti", 5.501, 3.697, 24.776], ["Ti", 2.117, -0.009, 25.32], ["Ti", 2.965, 2.683, 25.859]], "upper_crystal": {"fills_the_heights_above_A": 26.117, "vectors_A": [[-5.0848, 0.0, 0.0], [-2.5424, -6.3957, 0.0], [-2.5424, -1.0106, 1.0645]], "atoms_A": [["Ti", 4.661, 5.049, 19.996], ["Ti", 2.966, 6.731, 21.593]]}}, "notes_on_the_results": {"doubts": ["The bicrystal in which it was searched was distorted even in its grains' middles, so thicker grains may have another form.", "In PBEsol and LDA: the program warned of lost moment."]}, "run_times": ["r²SCAN relaxation between two leads, in our DFT code (73 atoms): 38 s on one H100.", "r²SCAN transmission in our DFT code (103 atoms): 183 s on one H100.", "PBEsol transmission in our DFT code (103 atoms): 172 s on one H100.", "LDA transmission in our DFT code (103 atoms): 141 s on one H100."]}